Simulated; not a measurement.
{"title": "A matched pair for the selective deposition of HfO₂: Hf(NMe₂)₄, with hexyne as the inhibitor, on oxidised TiN and on HfO₂", "precursor": "Hf(NMe₂)₄ [tetrakis(dimethylamido)hafnium]", "inhibitor": "hexyne [3-hexyne]", "co-reactant": "H₂O [water]", "series": ["Selective deposition: Hf(NMe₂)₄ [tetrakis(dimethylamido)hafnium], after hexyne [3-hexyne], on two surfaces. The first is each member in turn, and the second is amorphous HfO₂ with 6.7 OH per nm²", "Selective deposition: Hf(NMe₂)₄ [tetrakis(dimethylamido)hafnium], after each inhibitor, on two surfaces. The first is TiN(111), with a full layer of O in the places of the next N, and H on one O in three, and the second is amorphous HfO₂ with 6.7 OH per nm²"], "method": "Plane-wave PAW DFT, on periodic slabs. Learned potentials quenched any glass and proposed the poses and paths, and r²SCAN+rVV10 refined the lowest, so it gives the structures, bond lengths and charges. The other functionals' energies are single points on those structures, with hybrids only where the slab has a gap. A lower pose or path may exist, and only a few sorts of first reaction were searched. On a layer those were up to three sorts at what is left of the surface, and one attack on the inhibitor.", "known_errors": "Such calculations failed our test of whether they predict a measured selectivity. A kinetic rule, which we fixed beforehand, turned their energies into a call of growth on one surface, on the other, or with no selectivity. It was right for 22 of 50 published cases (44%), where always saying “no selectivity” is right for 25. Of the 25 selective cases it got 6 and had 3 backwards, and it called 9 of the other 25 selective. Where all the functionals agreed it was right for 19 of 38. On 24 further cases it got 11, as does that same guess. This tests the slabs, the energies and that rule together, and says nothing of any one energy's accuracy. The simpler comparisons of rates that are given here weren't tested themselves, and neither they nor the methods' agreement should be read as a forecast of whether or where a film grows. Each surface is one small, ideal patch, which is taken to stay as it is. A rate is that of the most reactive site that was found, however scarce, so a face with few such sites can seem as reactive as one with many. Steps, grain boundaries, dirt, later reactions, the precursor's decomposition in the gas and the growth of nuclei are left out, so a ratio of first steps' rates isn't a film's selectivity. This method's transition states missed our check against measurements: r²SCAN+rVV10 put 18 of 19, mostly of small molecules on silicon and metals, lower against the gas than experiments do, and was off by 0.38 eV on average (76% of their mean size, or 3.7 decades in a rate at 250 °C), and rev-vdW-DF2 by 0.30 eV (59%). A second check judged r²SCAN+rVV10's mean errors by pass marks that we fixed beforehand. Its measurements are mostly of small molecules, and its desorptions mostly of weakly bound ones, near 200 K. The 55 free-energy barriers to desorption from metals were 22% off, mostly too high, which passes, but is no better than guessing one value for all (rev-vdW-DF2 was 30% off, mostly too low, and misses). Without Au and Ag r²SCAN+rVV10's error is 32%, which would miss. The 31 on bare oxides and graphite were 18% off, which passes (rev-vdW-DF2 was 29% off, and misses). The 20 prefactors of desorption were 1.5 decades off, mostly too high, which only just passes, but is no better than guessing one value for all. The 16 free-energy barriers to a first reaction on metals were 26% off, mostly too low, which misses (rev-vdW-DF2 was 26% off, mostly too low, and misses). The 14 free-energy barriers to a layer's decomposition on metals were 51% off, mostly too high, which misses, and is no better than guessing one value for all (rev-vdW-DF2 was 50% off, and misses). The worst was four times too high, in a perfect layer that left its fragments no free site, and 3 more layers gave no value. The 10 chances that a precursor reacts at a collision were 4.2 decades off, too high in 8, which misses, and is no better than guessing one value for all (rev-vdW-DF2 was 4.0 decades off, too high in 8, and misses). About half of those references are our estimates from the dose that saturates a face, whereas the calculation is for its best site. The 12 chances that H₂ or CH₄ reacts at a collision with a metal were 1.6 decades off, too high in 12, which passes (rev-vdW-DF2 was 1.0 decades off, too high in 10, and passes). The 43 full layers' densities were 27% off, which misses. On metals the outcome was right for 42 of 43 molecules that react on heating, and 18 of 27 that leave whole, which misses. Another 5 of its slowest cases hadn't ended. No rate was checked for a precursor of Mo, Ru or Hf, on a native oxide, or for any precursor on a layer. Our oxidised TiN ends in a closed, ordered layer, in which each O is bonded to three Ti, with no terminal OH or open Ti. In r²SCAN+rVV10 at 250 °C, eight inhibitors reacted 3 to 26 decades more slowly on it than on our amorphous TiO₂, so a real, disordered oxide on TiN may be far more reactive.", "definitions": "Energies are electronic ones, in eV, with no zero-point term. A binding energy, a top and a reaction energy count from the surface and the molecule apart, and are negative where they lie lower. A reaction's top is its highest saddle, or what stands in for one, and its products may lie higher still. Its barrier is that top above the whole molecule's bound state, as it's given. No barrier was searched between that state and the gas or a path's start, so the desorption barrier is taken as the binding's size. A reaction's values are those of the site where its path was followed, and its product may lie lower at another. A table of the fastest reaction's rates takes each method's own fastest at each temperature. But on a layer each reaction's way in from the gas was followed too, and gives the top where it's the harder step. A layer's loss counts from the intact layer, with any co-reactant apart. It's that of one of the better-held molecules, so a weaker one may go sooner, and the last ones later. A method that has no value for it is given r²SCAN+rVV10's in the fates. Those and the uptakes are a freshly dosed layer's, before any co-reactant. A star marks what is bound to the surface, and ·H a molecule or ligand that has taken up a hydrogen.", "rates": {"about": "Rates are by transition-state theory, from each named method's energies on r²SCAN+rVV10's structures, with a value for each temperature. The spread is the range of the methods' logarithms. rev-vdW-DF2 and optB88-vdW are close kin, so their agreement shows little. Gases are ideal, with their translation, rigid rotation, symmetry number and spin. Calculated vibrations are r²SCAN+rVV10's harmonic ones, of the whole molecule and of the surface's light atoms that it engages. A small imaginary one counts as real, and any under 50 cm⁻¹ is raised to that. Estimated vibrations come from a rule of ours, which turns a gas's rigid motions into soft vibrations and is fitted to calculated ones, so their prefactors are only typical ones. On 919 calculated states, most of them outside that fit, it misses the free energy's thermal part by 12% on average (about 13-fold in a rate at 280 °C), and by far more with bulky ligands, so it's shifted to match a like calculated state where there is one. For a bulky precursor that is bonded or reacting on an insulator's layer, that shift instead comes from fits of ours to how tightly its structure is held, made on about 4,000 calculated states. With each face left out in turn, they miss those states' thermal part by 5% on average (about threefold in a rate at 250 °C). They're less sure in the most crowded states, and at a top that is no saddle. On a conductor's layer the same fits are used, and are less sure, since they were made on insulators. They're corrected there by half of their mean miss on the clean face, for that precursor or else for others. Every site is taken to cover 0.2 nm², to match the calculated one, to ignore its neighbours and to trap each molecule that strikes it while it's empty. Desorption follows from that by detailed balance. “At once” marks a constant over kT/h, about 10¹³ s⁻¹, where this theory fails and no spread is given. A reaction's rate is how fast an unreacted site is converted for good, if that were its only reaction. A product can fall back until its by-product leaves, or until a further step uses it up, which is assumed to take a second. Only the time that a site spends unreacted is counted, so a rate can exceed that step's. A reaction with no barrier, whose product lies below the bound molecule, is taken straight from the gas, with no wait as that molecule, so its rate is an upper limit. A layer's group that leaves as a molecule counts as lost only once it's in the gas. The rate includes the wait for a molecule, so it can't exceed the collisions, and methods that all reach that limit may still differ on the barrier. Tunnelling, other conformers and a weakly bound molecule's free gliding are left out, so the spread isn't the whole error. These are single steps on an ideal face, and not rates of growth.", "celsius": [150, 250, 350], "pressures_Pa": {"precursor": 10, "inhibitor": 100, "co-reactant": 100}}, "surfaces": {"oxidised TiN": {"is": "TiN(111), with a full layer of O in the places of the next N, and H on one O in three", "note": "The full, ordered layer is an idealised ending.", "work_function_eV": {"r²SCAN+rVV10": 3.53}}, "HfO₂": {"is": "amorphous HfO₂ with 6.7 OH per nm²", "note": "This is one patch of 1.2 nm² of one glass, whose sites differ from each other and from other patches'.", "slab's_band_edges_from_the_vacuum_eV": {"r²SCAN+rVV10": {"highest_filled": -5.69, "lowest_empty": -1.4}, "HSE06-D3(BJ)": {"highest_filled": -6.39, "lowest_empty": -1.07}}}}, "precursor_on_the_clean_surfaces": {"oxidised TiN": {"cell": "0.93 nm², 112 atoms before the gas, 3×3 k-points and 540 eV", "doubts": ["Some of these results are doubtful; see the notes after them."], "whole_molecule": {"shortest_distances_Å": {"its H to the face's H": 2.07}, "bader_charge_of_the_bound_molecule_e": 0.02, "binding_energy_eV": {"r²SCAN+rVV10": -0.66, "rev-vdW-DF2": -0.55, "optB88-vdW": -0.79, "spread": "0.24 eV (36%)"}, "vibrations": "calculated", "desorption": {"log10_rate_constant_per_second": {"r²SCAN+rVV10": [11.6, 12.9, "at once"], "rev-vdW-DF2": ["at once", "at once", "at once"], "optB88-vdW": [10.1, 11.7, 12.7]}}}, "fastest_reaction_by_r²SCAN+rVV10_at_250_C": {"equation": "O–H* + Hf(NMe₂)₄ → O–Hf(NMe₂)₃* + HNMe₂, with further changes of bonds", "doubts": ["Some of these results are doubtful; see the notes after them."], "sort": "exchange of its NMe₂ with the face's O–H", "desorption_barrier_of_the_by_product_eV": "The products lie under 0.1 eV higher apart than where the path ended, which may be a strained state.", "vibrations": "calculated", "notes_on_the_results": {"doubts": ["No barrier was found on the path to its product, so its rate is an upper limit.", "Bonds other than its own changed too, and the energies include that.", "On its path the molecule comes near its periodic image, so the values include that contact."]}}, "notes_on_the_results": {"doubts": ["The search for poses also met a reacted state (Hf(NMe₂)₄ → HfC₈H₂₄N₄(H₂)*, with what it took from the face in brackets) at about -3.7 eV in r²SCAN+rVV10, below the bound molecule and every product on the surface that is given. No path to it is given, so the molecule may be held more firmly than these values and rates suggest."]}}, "HfO₂": {"cell": "1.19 nm², 105 atoms before the gas, 1×1 k-points and 540 eV", "doubts": ["Some of these results are doubtful; see the notes after them."], "whole_molecule": {"shortest_distances_Å": {"its Hf to the face's O": 2.13, "its N to the face's Hf": 2.33, "its N to the face's H": 1.88}, "its_most_stretched_bond": "Hf–N, by 11%", "bader_charge_of_the_bound_molecule_e": 0.07, "binding_energy_eV": {"r²SCAN+rVV10": -2.19, "rev-vdW-DF2": -1.83, "optB88-vdW": -2.14, "HSE06-D3(BJ)": -2.18, "ωB97M-V": -2.24, "spread": "0.41 eV (19%)"}, "vibrations": "calculated", "desorption": {"log10_rate_constant_per_second": {"r²SCAN+rVV10": [-2.5, 2.2, 5.5], "rev-vdW-DF2": [1.7, 5.7, 8.3], "optB88-vdW": [-1.9, 2.7, 5.9], "HSE06-D3(BJ)": [-2.4, 2.3, 5.5], "ωB97M-V": [-3.2, 1.7, 5.0], "spread": [4.9, 4.0, 3.3]}}}, "fastest_reaction_by_r²SCAN+rVV10_at_250_C": {"equation": "O–H* + Hf(NMe₂)₄ → O–Hf(NMe₂)₃* + HNMe₂", "doubts": ["Some of these results are doubtful; see the notes after them."], "sort": "exchange of its NMe₂ with the face's O–H", "lengths_at_its_top_Å": {"O–H, parting": 1.1, "H–N, forming": 1.5, "Hf–O, forming": 2.56}, "desorption_barrier_of_the_by_product_eV": {"r²SCAN+rVV10": 1.08, "rev-vdW-DF2": 0.94, "optB88-vdW": 1.08, "HSE06-D3(BJ)": 0.92, "ωB97M-V": 1.17, "spread": "0.25 eV (23%)"}, "vibrations": "calculated and estimated", "notes_on_the_results": {"doubts": ["Another proposed path, which might be lower, came to nothing in DFT."]}}, "other_reactions": [{"equation": "Hf(NMe₂)₄ → HfC₈H₂₄N₄(H)*, with what it took from the face in brackets", "no_result": "DFT followed it, but its top, its product or its rate was unsound, so its values are left out. As calculated it wasn't clearly faster than those that are given, though it might be."}, {"equation": "Hf(NMe₂)₄ → Hf(NMe₂)₃* + NMe₂*", "no_result": "DFT followed it, but its top, its product or its rate was unsound, so its values are left out. As calculated it wasn't clearly faster than those that are given, though it might be."}], "notes_on_the_results": {"doubts": ["The face has rearranged under the bound molecule, in that 1 of its Hf–O bonds parted. The binding includes that, and no barrier to it was searched for."]}}}, "inhibitor_on_the_clean_surfaces": {"HfO₂": {"cell": "1.19 nm², 105 atoms before the gas, 1×1 k-points and 540 eV", "whole_molecule": {"shortest_distances_Å": {"its C to the face's Hf": 2.91}, "bader_charge_of_the_bound_molecule_e": 0.02, "binding_energy_eV": {"r²SCAN+rVV10": -0.95, "rev-vdW-DF2": -0.77, "optB88-vdW": -1.01, "HSE06-D3(BJ)": -1.05, "ωB97M-V": -1.04, "spread": "0.28 eV (29%)"}, "vibrations": "calculated", "desorption": {"log10_prefactor_per_second_at_250_C": 17.0, "log10_rate_constant_per_second": {"r²SCAN+rVV10": [6.9, 8.8, 10.1], "rev-vdW-DF2": [9.0, 10.6, 11.6], "optB88-vdW": [6.2, 8.3, 9.6], "HSE06-D3(BJ)": [5.7, 7.9, 9.3], "ωB97M-V": [5.9, 8.0, 9.4], "spread": [3.3, 2.7, 2.3]}}}, "fastest_reaction_by_r²SCAN+rVV10_at_250_C": {"equation": "O–H* + hexyne → O–(hexyne·H)*", "doubts": ["Some of these results are doubtful; see the notes after them."], "sort": "addition of the face's O–H across its C≡C bond", "lengths_at_its_top_Å": {"O–H, parting": 0.99, "O–H, forming": 1.73, "O–C, forming": 2.08}, "bader_charge_of_the_gas's_atoms_at_its_end_e": 0.55, "reaction_energy_eV": {"r²SCAN+rVV10": -1.93, "rev-vdW-DF2": -1.78, "optB88-vdW": -1.92, "HSE06-D3(BJ)": -2.05, "ωB97M-V": -1.83, "spread": "0.27 eV (14%)"}, "vibrations": "calculated", "log10_prefactor_per_second_at_250_C": 10.8, "notes_on_the_results": {"doubts": ["Its top is that of an earlier step, on the one way that DFT traced back from its path's start, and another way might be lower."]}}}}, "inhibitor_layers": {"oxidised TiN": {"form": "a layer of C₆H₁₁ from hexyne, held by C–O bonds, in place of some of the face's H (hexyne + H* → C₆H₁₁*)", "molecules_in_the_cell": 5, "molecules_per_nm2": 3.1, "height_Å": 5.3, "bonds_to_the_face": {"C–O": {"for_each_molecule": 1.0, "mean_Å": 1.41}}, "share_of_the_face_hidden_from_above": 0.93, "widest_opening_from_above_Å": 1.5, "widest_opening_with_one_missing_Å": 2.4, "face's_protons_left_in_the_cell": {"O–H": 2}, "energy_of_adding_the_first_eV": {"r²SCAN+rVV10": -1.43, "rev-vdW-DF2": -1.33, "optB88-vdW": -1.46, "spread": "0.13 eV (9%)"}, "loss_by_heat": {"equation": "C₆H₁₁O* + H* → C₆H₁₂O", "doubts": ["The C₆H₁₂O that leaves is the enol. The ketone wasn't searched, and may leave sooner.", "Some of these results are doubtful; see the notes after them."], "note": "In r²SCAN+rVV10 its top is crossed far faster than this, and the rate is set by the escape of what leaves.", "reaction_energy_with_the_by_product_adsorbed_eV": {"r²SCAN+rVV10": 1.56, "rev-vdW-DF2": 1.43, "optB88-vdW": 1.44, "spread": "0.13 eV (8%)"}, "reaction_energy_with_the_by_product_in_the_gas_eV": {"r²SCAN+rVV10": 2.71, "rev-vdW-DF2": 2.47, "optB88-vdW": 2.8, "spread": "0.33 eV (12%)"}, "vibrations": "calculated", "notes_on_the_results": {"doubts": ["The step C₆H₁₁O* + H* → C₆H₁₂O uses up a cell's 2 remaining acidic H, so by itself it can take at most 2 of its 5 molecules, and only thins the layer.", "The layer is crowded, in that its weakest molecule gains up to 0.3 eV less than a lone one in r²SCAN+rVV10. Any one molecule's loss can relieve that, so a fast loss may only thin the layer.", "This layer's loss to H₂ begins with a plain C–O scission, over a far lower top. That wasn't searched as a loss by heat, so the layer may go far sooner than this."]}}, "loss_by_H₂O": {"equation": "C₆H₁₁O* + H₂O → C₆H₁₂O + OH*", "doubts": ["An estimate of a top's vibrations is raised by 0.13 eV at 500 K, which is the median excess of the calculated ones in like losses.", "The C₆H₁₂O that leaves is the enol. The ketone wasn't searched, and may leave sooner.", "Some of these results are doubtful; see the notes after them."], "reaction_energy_with_the_by_product_in_the_gas_eV": {"r²SCAN+rVV10": 0.39, "rev-vdW-DF2": 0.37, "optB88-vdW": 0.65, "spread": "0.28 eV (72%)"}, "vibrations": "estimated", "notes_on_the_results": {"doubts": ["The layer is crowded, in that its weakest molecule gains up to 0.3 eV less than a lone one in r²SCAN+rVV10. Any one molecule's loss can relieve that, so a fast loss may only thin the layer."]}}}, "HfO₂": {"no_layer": "No layer was built, since by r²SCAN+rVV10 the whole molecule leaves within a second even at 100 °C, and no reaction that was found would leave a lasting product within an hour at 1 kPa and up to 400 °C."}}, "precursor_on_a_full_layer": {"oxidised TiN": {"note": "These take the layer as given, though r²SCAN+rVV10 doesn't show it to stay at 250 or 350 °C.", "whole_molecule": {"shortest_distances_Å": {"its H to an inhibitor's H": 2.13}, "height_of_its_Hf_above_the_undisturbed_layer's_highest_heavy_atom_Å": 3.1, "bader_charge_of_the_bound_molecule_e": 0.02, "binding_energy_eV": {"r²SCAN+rVV10": -0.7, "rev-vdW-DF2": -0.6, "optB88-vdW": -0.9, "spread": "0.30 eV (43%)"}, "vibrations": "estimated", "desorption": {"log10_rate_constant_per_second": {"r²SCAN+rVV10": [12.1, "at once", "at once"], "rev-vdW-DF2": ["at once", "at once", "at once"], "optB88-vdW": [9.7, 11.5, 12.7]}}}}}, "precursor_on_a_layer_with_one_molecule_missing": {"oxidised TiN": {"note": "These take the layer as given, though r²SCAN+rVV10 doesn't show it to stay at 250 or 350 °C.", "whole_molecule": {"shortest_distances_Å": {"its H to an inhibitor's H": 2.15}, "height_of_its_Hf_above_the_undisturbed_layer's_highest_heavy_atom_Å": 3.0, "bader_charge_of_the_bound_molecule_e": 0.02, "binding_energy_eV": {"r²SCAN+rVV10": -0.61, "rev-vdW-DF2": -0.54, "optB88-vdW": -0.83, "spread": "0.29 eV (48%)"}, "vibrations": "estimated", "desorption": {"log10_rate_constant_per_second": {"r²SCAN+rVV10": ["at once", "at once", "at once"], "rev-vdW-DF2": ["at once", "at once", "at once"], "optB88-vdW": [10.5, 12.2, "at once"]}}}, "fastest_reaction_by_r²SCAN+rVV10_at_250_C": {"doubts": ["Some of these results are doubtful; see the notes after them."], "sort": "exchange of its NMe₂ with the face's O–H", "lengths_at_its_top_Å": {"O–H, parting": 1.29, "H–N, forming": 1.2, "Hf–O, forming": 2.49}, "reaction_energy_with_the_by_product_in_the_gas_eV": {"r²SCAN+rVV10": -1.36, "rev-vdW-DF2": -0.86, "optB88-vdW": -1.27, "spread": "0.50 eV (37%)"}, "desorption_barrier_of_the_by_product_eV": "The products lie under 0.1 eV higher apart than where the path ended, which may be a strained state.", "vibrations": "estimated", "log10_prefactor_per_second_at_250_C": 6.8, "notes_on_the_results": {"doubts": ["A constrained structure stands in for its transition state, so its rate is rough.", "Its top is a structure with its reacting bonds held near the proposed lengths, since DFT's own scan from there met no smooth crest (a tenth of such scans rose by over 0.2 eV and then fell).", "Other bonds changed too, or an inhibitor was pushed up, and the energies include that."]}}}}, "comparison": {"about": "These are calculated steps on ideal slabs, and no forecast of whether or where a film grows, even where the methods agree. A rule that we built on such steps called 22 of 50 published cases of selective deposition rightly (44%), where always saying “no selectivity” gets 25. What follows comes from the same states as the rates above. The precursor's uptake is how often an empty site gains it for at least a second. Where the bound molecule stays that long, every collision is assumed to count, less any that a calculated saddle before that state turns back. Otherwise it's the collisions times the chance of its likeliest reaction that leaves its central atom there. It has a range where a product can fall back or carry that atom off, or where the whole molecule, if it ignored its neighbours, would fill most sites but leaves within a second, as the further step that uses that state up takes a second or no time. Where r²SCAN+rVV10 has a by-product leave within that second, its calculated exit is the further step, and gives no range. By our own criterion the inhibitor stays where a lone molecule takes the layer's form within 100 s at 100 Pa, and then can't return to the gas within a second. A form that loses an H to a metal, or an acidic one to a bare metallic nitride's N or a metal's adsorbed O (whose hop to the metal is assumed), stays instead unless it's over 0.2 eV uphill in free energy, with that H adsorbed or gone as H₂ at 0.1 Pa, and always where we lack the H's energy. The layer is then taken to be complete, unless heat removes one of its molecules, or takes one over the top of a scission on a metal (other than a β hydrogen's), within a second, which may only thin it, and the precursor then has no rate. Nor has it where a form that wouldn't last crosses such a top, or loses one of two fragments other than H, sooner than it returns to the gas. Otherwise, where no form stays the surface is taken to be clean, though a few molecules may still break there, and where only another form does, whose layer wasn't calculated, the precursor has no rate. A layer is full by our own cut-off on what a further molecule gains, and a missing molecule's site is as it was before the inhibitor came. Further bonds, cross-links and reactions of a molecule's leftover ligands are left out, and only a few sorts of loss were searched. A form that has given off a by-product is assumed not to return, though on a hydroxylated oxide it might, by taking a neighbouring OH's proton.", "the_inhibitor's_fate": {"oxidised TiN": {"note": "These leave out a possible way of decomposing, which wasn't searched.", "r²SCAN+rVV10": ["stays unless it decomposes", "doesn't stay", "doesn't stay"], "rev-vdW-DF2": ["stays but may not fill its layer", "doesn't stay", "doesn't stay"], "optB88-vdW": ["stays unless it decomposes", "doesn't stay", "doesn't stay"]}, "HfO₂": {"r²SCAN+rVV10": ["reacts too slowly to stay", "reacts too slowly to stay", "reacts too slowly to stay"], "rev-vdW-DF2": ["reacts too slowly to stay", "reacts too slowly to stay", "reacts too slowly to stay"], "optB88-vdW": ["reacts too slowly to stay", "reacts too slowly to stay", "reacts too slowly to stay"], "HSE06-D3(BJ)": ["reacts too slowly to stay", "reacts too slowly to stay", "reacts too slowly to stay"], "ωB97M-V": ["reacts too slowly to stay", "reacts too slowly to stay", "reacts too slowly to stay"]}}, "log10_of_the_precursor's_uptake_on_oxidised TiN_over_that_on_HfO₂": {"without the inhibitor": {"r²SCAN+rVV10": [0.0, 0.0, 0.0], "rev-vdW-DF2": [0.0, 0.0, 0.2], "optB88-vdW": [0.0, 0.0, 0.0], "spread": [0.0, 0.0, 0.2]}}, "at_250_C": {"the inhibitor": "By r²SCAN+rVV10, on oxidised TiN the inhibitor doesn't stay, and on HfO₂ it reacts too slowly to stay. On oxidised TiN that is the result of our closed, ordered layer of O, and a disordered oxide may well take the inhibitor up.", "without the inhibitor": "By r²SCAN+rVV10, on oxidised TiN the precursor is taken up by reacting (O–H* + Hf(NMe₂)₄ → O–Hf(NMe₂)₃* + HNMe₂, with further changes of bonds), at about 10^4 s⁻¹. On oxidised TiN DFT didn't search for a barrier on the way to that path's start, so the rate may be too high. On HfO₂ the precursor is taken up by reacting (O–H* + Hf(NMe₂)₄ → O–Hf(NMe₂)₃* + HNMe₂), at about 10^4 s⁻¹. Its calculated uptake is within tenfold on the two by all 3 methods. It's over 1 s⁻¹ on both by all 3 methods."}}, "run_times": {"about": "Measured hours of all the calculations that this pair draws on, most of which other records share. A card is a GPU.", "programs": ["dft", "dft", "PET-MAD-S 1.6.0", "dft-python", "simple-dftd3 1.7"], "r²SCAN+rVV10": {"core_hours": 2752.09}, "rev-vdW-DF2": {"core_hours": 240.03}, "optB88-vdW": {"core_hours": 256.86}, "HSE06-D3(BJ)": {"core_hours": 7.58, "card_hours": 0.09}, "ωB97M-V": {"core_hours": 21.6, "card_hours": 0.2}, "searches, and other runs": {"core_hours": 1068.04, "card_hours": 0.22}}}